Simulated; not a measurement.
{"material": "amorphous Si₈₁Al₁₉ oxynitride with 50% N", "family": "silicate glasses and oxynitrides", "design": {"base": "Si", "second": "Al", "second_percent": 19, "third": null, "third_percent": 0, "fourth": null, "fourth_percent": 0, "nitrogen": 50}, "nominal_atomic_percent": {"Al": 7.53, "N": 30.19, "O": 30.19, "Si": 32.09}, "method": "One cell of this glass, which learned potentials quenched from the melt and DFT then relaxed. One cell's values scatter about the glass's. Springs kept the hot anions from pairing. So fast a quench leaves more disorder than a real glass has, and the composition may really crystallise or unmix. VASP then calculated the cells in r²SCAN+rVV10 at one k-point, without spin. A cell counts as relaxed if no force is over 0.15 eV/Å. A learned potential proposes how the ions follow a strain or a field, and directions in which it slides are pinned. That can leave one cell's modulus a fifth too high. The moduli are Voigt's averages, an upper bound. Neighbours are counted within 1.32 times the cation's usual distance to its three nearest anions, and their means are over the cations. The mean bond length averages each kind of bond's median. The formation energy is from the elements' crystals and molecules, whose runs had their own cutoff and k-meshes, with no correction. The electrons' responses are plain r²SCAN's. The spectrum is of independent electrons on a finer mesh, with the empty bands raised by HSE06's shift. Tauc's line is fitted where α is 30,000 to 200,000 per cm, and no gap is given where it ends well below the cells' lowest transitions. The index is at 633 nm, from ε∞ in a finite field, with that spectrum's dispersion.", "check_against_measurements": {"summary": "Against measurements on dense films and bulk glasses of oxides and oxynitrides, this method's mean error, and its root-mean-square error in a change, were: density 1% low and 5% (45 cases); Young's modulus 18% low and 21% (29 cases); index 1% high and 3% (34 cases); dielectric constant κ 3% low and 37% (76 cases); Tauc gap 13% low and 23% (31 cases, and 1 with no value). Over amorphous materials of all sorts, they were 1% high and 2% for 50 bond lengths, and 1% high and 13% for 53 coordination numbers. No formation energy or thermal conductivity was compared.", "properties": {"density": {"bar": "met", "least_change_taken_as_resolved": "12%"}, "Young's modulus": {"bar": "missed, with an error in a change of 21% (23% among films), against a bar of 11% and 64% for predicting no change", "least_change_taken_as_resolved": "26%"}, "refractive index": {"bar": "missed, with an error in a change of 4.1% among films, against a bar of 3.5% and 19% for predicting no change", "least_change_taken_as_resolved": "7%"}, "dielectric constant κ": {"bar": "missed, with an error in a change of 37% (45% among films), against a bar of 15% and 90% for predicting no change", "least_change_taken_as_resolved": "45%"}, "Tauc gap": {"bar": "missed, with an error in a change of 23%, against a bar of 9% and 39% for predicting no change", "least_change_taken_as_resolved": "26%"}, "mean bond length": {"bar": "missed, with an error in a change of 2.7% among films, against a bar of 2% and 22% for predicting no change", "least_change_taken_as_resolved": "4%"}, "mean coordination number": {"bar": "missed, with an error in a change of 13% (15% among films), against a bar of 10% and 69% for predicting no change", "least_change_taken_as_resolved": "17%"}}}, "atoms_in_the_cell": {"Al": 7, "N": 31, "O": 30, "Si": 33}, "density_g_per_cm3": 2.757, "youngs_modulus_gpa": 153.922, "mean_coordination": 4.0, "mean_bond_length_angstrom": 1.712, "formation_energy_ev_per_atom": -1.941, "static_dielectric_constant": 6.588, "refractive_index": 1.776, "tauc_gap_ev": 5.492, "bulk_modulus_gpa": 108.427, "shear_modulus_gpa": 60.916, "electronic_dielectric_constant": 3.089, "hse06_gap_between_levels_at_gamma_ev": 4.852, "failures": [], "structure_from_the_learned_potential": {"cubic_cell_side_angstrom": 10.691, "positions_angstrom": {"Al": [[4.94, 7.231, 6.639], [8.996, 2.315, 0.784], [2.21, 5.228, 3.362], [10.575, 8.824, 1.078], [2.165, 2.422, 7.791], [7.07, 0.031, 2.328], [8.755, 5.717, 7.791]], "N": [[2.327, 3.709, 2.286], [6.216, 0.934, 8.707], [6.136, 8.162, 0.023], [6.889, 6.94, 2.433], [0.117, 2.002, 0.891], [8.258, 4.741, 4.108], [1.47, 1.836, 3.673], [4.413, 5.442, 6.524], [5.939, 3.21, 5.328], [4.83, 7.445, 8.452], [10.002, 7.413, 7.688], [3.129, 9.772, 1.949], [5.941, 5.653, 10.68], [5.855, 8.675, 5.616], [1.0, 1.565, 6.636], [0.482, 5.615, 3.715], [7.044, 0.598, 5.118], [0.588, 8.175, 4.928], [8.657, 8.72, 1.031], [1.279, 2.946, 9.314], [4.684, 0.538, 6.18], [7.591, 6.923, 8.587], [8.513, 8.794, 6.231], [9.794, 0.863, 4.694], [1.146, 7.774, 2.048], [8.055, 9.577, 9.059], [4.302, 1.638, 3.668], [3.215, 4.145, 4.724], [3.427, 8.33, 6.299], [8.942, 0.757, 7.336], [8.042, 9.534, 3.511]], "O": [[9.375, 7.301, 3.197], [10.553, 10.124, 2.328], [3.902, 10.066, 8.299], [2.837, 7.133, 3.808], [6.852, 0.001, 0.537], [8.452, 1.144, 2.274], [2.015, 7.943, 8.326], [9.9, 4.471, 8.149], [8.419, 2.796, 5.992], [5.735, 5.627, 4.335], [5.551, 10.271, 2.869], [0.969, 5.852, 9.359], [0.16, 0.563, 9.107], [7.565, 5.131, 6.663], [10.632, 3.504, 5.109], [3.264, 8.814, 10.299], [1.826, 6.25, 6.029], [3.788, 2.027, 8.15], [4.496, 0.574, 0.15], [5.925, 2.699, 0.227], [0.319, 9.725, 6.995], [4.114, 7.155, 1.701], [3.456, 9.835, 4.361], [10.114, 3.479, 2.614], [2.067, 0.548, 10.626], [6.247, 4.341, 2.219], [8.184, 3.868, 0.553], [8.434, 1.495, 9.989], [1.938, 4.186, 7.375], [0.168, 8.359, 10.133]], "Si": [[7.477, 9.176, 10.622], [0.709, 4.394, 8.699], [5.522, 1.537, 5.058], [3.509, 8.506, 8.688], [0.457, 1.926, 5.057], [2.951, 2.727, 3.601], [10.65, 0.516, 7.513], [9.428, 0.086, 3.219], [2.803, 5.032, 6.303], [3.252, 10.256, 0.32], [0.855, 2.742, 2.219], [6.929, 5.413, 3.232], [5.674, 6.977, 1.162], [0.632, 7.417, 8.949], [8.393, 8.294, 7.974], [6.6, 4.157, 0.622], [0.272, 7.258, 3.451], [8.168, 8.073, 2.505], [2.211, 7.682, 5.345], [4.693, 0.732, 7.867], [7.286, 9.471, 5.174], [7.53, 4.009, 5.539], [10.247, 8.507, 6.269], [6.103, 6.937, 9.439], [0.894, 1.558, 10.179], [4.893, 4.542, 5.188], [7.968, 0.607, 8.723], [5.9, 1.186, 10.379], [4.383, 9.586, 5.677], [9.982, 4.436, 3.924], [2.82, 8.062, 2.259], [8.487, 1.228, 5.776], [4.019, 10.665, 3.101]]}}, "structure_relaxed_by_dft": {"cubic_cell_side_angstrom": 10.693, "positions_angstrom": {"Al": [[4.948, 7.24, 6.636], [8.999, 2.319, 0.796], [2.219, 5.227, 3.352], [10.574, 8.841, 1.082], [2.16, 2.42, 7.795], [7.077, 0.013, 2.306], [8.749, 5.707, 7.797]], "N": [[2.329, 3.708, 2.288], [6.219, 0.942, 8.7], [6.139, 8.161, 0.02], [6.895, 6.947, 2.432], [0.114, 1.989, 0.895], [8.266, 4.751, 4.115], [1.47, 1.826, 3.67], [4.405, 5.454, 6.526], [5.943, 3.211, 5.321], [4.84, 7.449, 8.451], [10.007, 7.406, 7.695], [3.137, 9.783, 1.94], [5.939, 5.657, 10.689], [5.854, 8.677, 5.621], [1.009, 1.556, 6.637], [0.488, 5.616, 3.708], [7.048, 0.596, 5.142], [0.586, 8.176, 4.926], [8.648, 8.745, 1.037], [1.281, 2.949, 9.324], [4.681, 0.533, 6.167], [7.604, 6.917, 8.607], [8.517, 8.785, 6.232], [9.793, 0.867, 4.699], [1.145, 7.792, 2.05], [8.049, 9.578, 9.049], [4.3, 1.637, 3.668], [3.211, 4.133, 4.736], [3.42, 8.334, 6.303], [8.951, 0.756, 7.339], [8.046, 9.541, 3.521]], "O": [[9.382, 7.308, 3.188], [10.553, 10.138, 2.327], [3.903, 10.066, 8.298], [2.819, 7.122, 3.808], [6.846, 0.002, 0.523], [8.442, 1.15, 2.273], [2.015, 7.941, 8.335], [9.902, 4.468, 8.143], [8.42, 2.801, 5.997], [5.739, 5.625, 4.341], [5.565, 10.279, 2.882], [0.968, 5.848, 9.371], [0.164, 0.565, 9.108], [7.556, 5.137, 6.666], [10.647, 3.497, 5.109], [3.271, 8.813, 10.3], [1.823, 6.254, 6.045], [3.787, 2.027, 8.137], [4.497, 0.585, 0.144], [5.92, 2.706, 0.227], [0.321, 9.717, 7.001], [4.118, 7.165, 1.713], [3.46, 9.82, 4.347], [10.109, 3.471, 2.62], [2.074, 0.552, 10.611], [6.249, 4.346, 2.226], [8.185, 3.871, 0.563], [8.436, 1.5, 9.998], [1.931, 4.182, 7.374], [0.153, 8.353, 10.142]], "Si": [[7.474, 9.177, 10.612], [0.71, 4.39, 8.702], [5.531, 1.536, 5.05], [3.514, 8.503, 8.686], [0.465, 1.917, 5.056], [2.949, 2.72, 3.602], [10.658, 0.51, 7.514], [9.43, 0.095, 3.225], [2.799, 5.034, 6.305], [3.255, 10.261, 0.312], [0.853, 2.741, 2.217], [6.935, 5.423, 3.235], [5.674, 6.983, 1.166], [0.631, 7.414, 8.956], [8.395, 8.287, 7.974], [6.597, 4.163, 0.624], [0.276, 7.257, 3.446], [8.171, 8.084, 2.508], [2.205, 7.684, 5.35], [4.694, 0.729, 7.854], [7.288, 9.477, 5.187], [7.532, 4.014, 5.538], [10.249, 8.5, 6.272], [6.107, 6.936, 9.442], [0.893, 1.56, 10.185], [4.893, 4.545, 5.199], [7.974, 0.614, 8.726], [5.899, 1.194, 10.37], [4.378, 9.584, 5.672], [9.991, 4.436, 3.929], [2.819, 8.073, 2.257], [8.491, 1.233, 5.784], [4.024, 10.668, 3.096]]}}, "run_times": ["melt and quench on the learned potential PET-MAD-S 1.6 (with VASP's single points, to correct its pressure), 6 runs (96 to 101 atoms): 2,776 to 7,513 s each on 4 vCPUs (AMD EPYC, Intel Xeon).", "r²SCAN+rVV10 relaxation in VASP, 6 runs (96 to 101 atoms): 193 to 809 s each on 16 vCPUs (AMD EPYC, Intel Xeon).", "r²SCAN response to a field in VASP, 4 runs (96 to 101 atoms): 848 to 1,297 s each on 16 vCPUs (AMD EPYC, Intel Xeon).", "r²SCAN+rVV10 force constants in VASP, 4 runs (96 to 101 atoms): 425 to 759 s each on 16 vCPUs (AMD EPYC, Intel Xeon).", "r²SCAN+rVV10 elastic constants in VASP, 6 runs (96 to 101 atoms): 558 to 808 s each on 16 vCPUs (AMD EPYC, Intel Xeon).", "HSE06 levels in VASP, 4 runs (96 to 101 atoms): 88 to 114 s each on 16 vCPUs (AMD EPYC, Intel Xeon).", "r²SCAN optical spectrum in VASP, 4 runs (96 to 101 atoms): 399 to 580 s each on 16 vCPUs (AMD EPYC)."]}